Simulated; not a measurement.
{"formula": "C6H6Cl2FeN2S2", "space_group": "C2/c", "property": "surface energy and band edges", "of": {"face": "(1 0 0)", "termination": "H, with C at 1.05 Å beneath it as cut"}, "method": {"name": "r²SCAN+rVV10 on a slab, with HSE06 for the band edges that are marked so", "program": "dft", "known_error": "Magnets with a gap are untested, and on ten faces of other crystals ionisation energies were on average 0.8 eV too low in r²SCAN and 0.4 eV off in HSE06, and up to 1.7 and 1.1 too low."}, "notes": ["The slab was started in the crystal's magnetic order, and no other was tried at the face.", "Layers, chains or molecules can stay where the learned potential left them, with forces under the limit, so the outer atoms' moves are unsure.", "The moments are sizes, for each element's outermost atoms, however deep those lie. Each is within a sphere whose radius is about 0.4 of its atom's shortest bond, so a change in that bond at the face changes the value by that alone.", "The cut isn't flat, but goes round some atoms.", "The cut breaks no bond between nearest neighbours.", "The slab's atoms weren't shaken in DFT, so any distortion that orders the orbitals at the face may have been missed. In our tests with a U on six faces whose ions have a choice of orbitals, shaking lowered two surface energies, by 12 and 23%.", "The slab is bare and stoichiometric. A learned potential (PET-OMat) chose its cut and starting positions, from which r²SCAN+rVV10 relaxed it, with its middle held. A reconstruction may have been missed.", "The remaining notes are on the crystal's structure and ground state.", "Without a U, the gap in r²SCAN+rVV10 of a compound with moments on an open d shell can be several times too narrow.", "r²SCAN+rVV10 can choose the wrong magnetic order, or give one to a crystal that really has none."], "values": {"surface_energy_J_per_m2": 0.16, "ionisation_energy_eV": 3.0, "electron_affinity_eV": 1.94, "ionisation_energy_hse06_eV": 4.15, "electron_affinity_hse06_eV": 1.15, "gap_at_face_eV": 1.07, "tensile_surface_stress_averaged_over_directions_N_per_m": 0.1, "outer_atoms_move_out_from_slab_middle_A": {"H": 0.04}, "moment_within_spheres_of_topmost_atoms_μB": {"Fe": 3.43}, "their_moment_within_spheres_in_the_crystal_μB": {"Fe": 3.44}}, "structure": {"cell": {"a": 17.632, "b": 3.615, "c": 14.731, "beta": 95.48}, "sites": [["Fe", "4e", 0, 0.0394, 0.25], ["C", "8f", 0.0854, 0.1281, 0.0789], ["C", "8f", 0.1652, 0.0657, 0.6942], ["C", "8f", 0.2143, 0.0572, 0.6283], ["N", "8f", 0.092, 0.0394, 0.1659], ["H", "8f", 0.0331, 0.2259, 0.0428], ["H", "8f", 0.1788, 0.1486, 0.7643], ["H", "8f", 0.2257, 0.376, 0.3662], ["S", "8f", 0.1674, 0.0855, 0.0275], ["Cl", "8f", 0.064, 0.4632, 0.8468]], "relaxed_in": "r²SCAN+rVV10", "starting_structure": "a measured one from the Crystallography Open Database", "slab": {"atoms": 228, "thickness_A": 26.3, "surface_cell": {"a": 7.23, "b": 14.73, "gamma": 90.0}}}, "ground_state": {"method": "r²SCAN+rVV10", "program": "dft", "energy_above_hull_meV_per_atom": 281, "magnetic_order": "antiferromagnetic"}, "notes_on_the_results": {"notes": ["The remaining notes are on the crystal's structure and ground state.", "Its volume ends 5% smaller than in the measured structure from which it began. The calculation leaves out thermal and zero-point expansion."]}, "run_times": {"this_property": ["The learned potential PET-OMat, first guess at the structure, which DFT may not use (76 atoms): 30 s on 4 vCPUs (AMD EPYC).", "The learned potential PET-OMat, screening and relaxations of candidate slabs, 6 runs: from 8 s (at most 96 atoms) to 31 min (at most 200 atoms, 7 faces) on 16 vCPUs, summing to 50 min.", "r²SCAN+rVV10 relaxation in a fixed cell, 6 runs (spin-polarised, cell with vacuum): from 1.7 min (76 atoms, 6 k-points, 8 steps) to 6.1 min (152 atoms, 6 k-points, 7 steps) on 16 vCPUs (AMD EPYC), summing to 23 min.", "r²SCAN+rVV10 single point, 14 runs (spin-polarised): from 29 s (76 atoms, 18 k-points) to 6.1 min (228 atoms, 8 k-points, cell with vacuum) on 16 vCPUs (AMD EPYC), summing to 31 min.", "r²SCAN+rVV10 single point with band energies, 4 runs (spin-polarised): from 31 s (76 atoms, 8 k-points, bands at 1 k-point) to 11 min (228 atoms, 8 k-points, bands at 17 k-points, cell with vacuum) on 16 vCPUs (AMD EPYC), summing to 23 min.", "HSE06 single point with band energies (76 atoms, 9 k-points, bands at 1 k-point, spin-polarised): 3.6 min on 32 vCPUs (AMD EPYC).", "HSE06 single point, 3 runs (spin-polarised, cell with vacuum): from 7.8 min (76 atoms, 6 k-points) to 27 min (152 atoms, 3 k-points) on 16 vCPUs (AMD EPYC), summing to 50 min.", "Together these used 49 vCPU-hours.", "These runs were for 3 cuts of its faces together."]}}